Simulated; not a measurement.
{"formula": "Tl3Co2Cl8", "space_group": "C2/m", "property": "relaxed structure and formation energy", "method": {"name": "r²SCAN+U+rVV10 (U = 2.3 eV on Co)", "program": "our DFT code", "known_error": "On oxides and halides with a U in our tests, it missed measured formation enthalpies by 0.03 eV per atom and volumes by 2% on average. Its competing phases and elements may have used any of our builds. Put on one zero, their energies agreed within 0.13 meV per atom in nine of ten, but about one magnetic run in fifty ended in another state."}, "notes": ["A learned potential took the relaxation's first steps, and DFT finished it. No distortion of lower symmetry was looked for, except any that an order of spins or orbitals brings, so the crystal may be unstable against one.", "The values with spin–orbit coupling rest on a further run, with no atom moved and the spins started along c. All the others leave it out. In our tests on six compounds, our DFT code and VASP differed by 0.01 eV per atom on average in the coupling's effect on the formation energy.", "The hull is built from a list of measured and predicted phases of these elements, in the same method. Most of those were relaxed by a learned potential and then loosely by DFT, which in a few left the potential's cell as it was.", "The energies of the metals with a U, and of O₂, F₂ and Cl₂, each have a shift that is fitted to measured formation enthalpies.", "The states at the Fermi level are averaged over about 0.1 eV.", "A label such as Tl1 counts that element's sites, in the structure's order.", "The formation energy is relative to hcp Tl, Co's fitted energy and Cl₂'s fitted energy.", "Our list of phases has no other structure of this formula, so none was compared.", "r²SCAN+U+rVV10 can choose the wrong magnetic order, or give one to a crystal that really has none.", "With a U, an order of the d orbitals can distort a crystal far more than it really does."], "caution": "Some of these results are doubtful; see the notes after them.", "values": {"formation_energy_eV_per_atom": -0.984, "energy_above_hull_meV_per_atom": 105, "band_gap_eV": 0.0, "states_at_fermi_level_per_eV_per_atom": 0.37, "unenhanced_sommerfeld_coefficient_mJ_per_K2_per_mol_of_atoms": 0.88, "density_g_per_cm3": 4.69, "volume_Å3_per_atom": 27.63, "magnetic_order": "antiferromagnetic", "kind_of_order_is_decided_in_this_method": true, "net_moment_μB_per_formula_unit": 0.0, "formation_energy_with_spin_orbit_eV_per_atom": -0.941, "band_gap_with_spin_orbit_eV": 0.0, "states_at_fermi_level_with_spin_orbit_per_eV_per_atom": 0.37, "dimensions_of_bonding": 3, "is_polar": false, "nearest_neighbours_Å": {"Co–Cl": 2.22, "Tl–Cl": 3.0}, "neighbours": {"Tl1": "8 Cl (4 at 3.21, 2 at 3.23 and 2 at 3.61 Å) [4 more Cl at 4.32 Å]", "Tl2": "8 Cl at 3.00 to 3.58 Å [2 more Cl at 3.98 Å]", "Co": "4 Cl (2 at 2.22 and 2 at 2.23 Å) [CoCl₄ tetrahedron, angles 105 to 113°]", "Cl1": "1 Co at 2.22 Å and 4 Tl (2 at 3.23 and 2 at 3.58 Å)", "Cl2": "1 Co at 2.22 Å and 2 Tl at 3.00 and 3.61 Å", "Cl3": "1 Co at 2.23 Å and 3 Tl (1 at 3.21, 1 at 3.22 and 1 at 3.29 Å)"}, "lowest_mixture_of_other_formulas": [{"formula": "Tl2Cl3", "space_group": "Pnma", "share_of_atoms": 0.385, "formation_energy_eV_per_atom": -1.08, "structure_is_from": "the Materials Project"}, {"formula": "TlCoCl3", "space_group": "Pnma", "share_of_atoms": 0.385, "formation_energy_eV_per_atom": -1.117, "structure_is_by_analogy": true}, {"formula": "CoCl2", "space_group": "R-3m", "share_of_atoms": 0.231, "formation_energy_eV_per_atom": -1.06, "structure_is_from": "the Materials Project"}], "energy_above_that_mixture_meV_per_atom": 105}, "structure": {"cell": {"a": 12.123, "b": 7.029, "c": 9.646, "beta": 119.06}, "sites": [["Tl", "2a", 0, 0, 0], ["Tl", "4i", 0.2219, 0, 0.6122], ["Co", "4i", 0.403, 0, 0.2116], ["Cl", "4i", 0.2741, 0, 0.3143], ["Cl", "4i", 0.2767, 0, 0.9506], ["Cl", "8j", 0.0306, 0.2482, 0.2962]], "relaxed_in": "r²SCAN+U+rVV10 (U = 2.3 eV on Co)", "before_relaxation": {"source": "a calculated one from the Alexandria database", "space_group": "R-3m", "cell": {"a": 7.139, "c": 26.517}, "sites": [["Tl", "3a", 0, 0, 0], ["Tl", "6c", 0, 0, 0.2068], ["Co", "6c", 0, 0, 0.4065], ["Cl", "6c", 0, 0, 0.3235], ["Cl", "18h", 0.1651, 0.8349, 0.1015]]}}, "notes_on_the_results": {"notes": ["The crystal's relaxation began in space group R-3m with 13 atoms in the primitive cell, and didn't keep that symmetry.", "Through its 8 Cl, Tl1 shares faces with 2 Tl, edges with 4 Tl and 2 Co, and corners with 2 Tl and 4 Co. Through its 8 Cl, Tl2 shares faces with 3 Tl, edges with 2 Tl and 1 Co, and corners with 3 Tl and 6 Co. Through its 4 Cl, Co shares edges with 2 Tl, and corners with 8 Tl.", "Occupations of the d shells' natural orbitals, out of 1 for each spin, with U = 2.3 eV on Co: Co, majority 1.00 × 3, 0.99 × 2 and minority 0.99, 0.82, 0.16 × 2, 0.13.", "The electrons with a U may settle in several states, and this is the lowest that a search found in this cell. The orbitals with a U have less symmetry than the starting structure, and the atoms were free to follow.", "Its Fermi level lies about 0.2 eV below a gap of about 2.7 eV, with 2 holes between them for every 26 atoms.", "The crystal comes out as a metal with its U, which suits insulators: a U favours moments, and an order of charges or orbitals that would open a gap can be missed."]}, "run_times": {"relaxation_and_ground_state": ["The learned potential PET-OMat, first guess at the structure, which DFT may not use (13 atoms): 11 s on 4 vCPUs (AMD EPYC).", "Our DFT code, r²SCAN+U+rVV10 single point (13 atoms, 25 k-points, spin-polarised): 67 s on 4 vCPUs (Intel Xeon).", "Our DFT code, r²SCAN+U+rVV10 search for the lowest filling of the orbitals, 3 runs (spin-polarised, light settings): from 73 s (26 atoms, 4 k-points) to 19 min (13 atoms, 2×2×2 k-mesh) on 4 vCPUs (Intel Xeon), summing to 30 min.", "Our DFT code, r²SCAN+U+rVV10 single point, 9 runs (13 atoms): from 27 s (30 k-points, spin-polarised) to 2.0 min (25 k-points, spin-polarised) on 4 vCPUs (Intel Xeon), summing to 7.8 min.", "Our DFT code, r²SCAN+U+rVV10 single point, 22 runs (spin-polarised, light settings): from 6 s (26 atoms, 9 k-points) to 41 s (26 atoms, 32 k-points) on 16 vCPUs, summing to 6.5 min.", "Our DFT code, r²SCAN+U+rVV10 relaxation, 6 runs (spin-polarised): from 23 s (13 atoms, 128 k-points, 2 steps) to 2.8 min (26 atoms, 144 k-points, 6 steps) on 16 vCPUs, summing to 7.2 min.", "Our DFT code, r²SCAN+U+rVV10 single point with band energies (26 atoms, 144 k-points, bands at 102 k-points, spin-polarised): 1.8 min on 16 vCPUs (Intel Xeon).", "Our DFT code, r²SCAN+U+rVV10 single point with density of states (26 atoms, 30 k-points, 240-point k-mesh for the density of states, spin-polarised): 61 s on 16 vCPUs (Intel Xeon).", "Our DFT code, r²SCAN+U+rVV10+SOC single point with density of states (26 atoms, 30 k-points, 240-point k-mesh for the density of states): 4.0 min on 16 vCPUs (Intel Xeon).", "Together these used 8.1 vCPU-hours."]}}